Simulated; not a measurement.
{"material": "amorphous Si₀.₉P₀.₁O₂.₀₅ on SiGe", "family": "amorphous insulators on silicon, germanium and other cubic channels", "design": {"channel": "SiGe", "host": "Si", "guest": "P", "share": 0.1, "nitrogen": 0}, "what": "band alignment of amorphous Si₀.₉P₀.₁O₂.₀₅ and SiGe(001), as the mean of 10 stacks", "method": "A stack is periodic, with two abrupt interfaces on SiGe(001), and has no native oxide, interlayer, hydrogen or fixed charge. The insulator has just enough extra anions to take the electrons of the faces' cut bonds. The channel is an unstrained, ordered cell of eight atoms, and not a random alloy. The insulator was melted and quenched between the faces by the learned potential PET-MAD, with every mass set to 25 u, under restraints that keep the channel whole, its back bonds free of anions, the anions apart and the film unpolarised. Then r²SCAN relaxed it for up to about eight steps at one k-point, with the channel's inner planes held, and lined up the two sides by the potentials at their atoms. The insulator's edges are medians over 6 cells of the glass alone, which PET-MAD quenched and r²SCAN relaxed. They are from PBE0 with 1/ε∞ of exact exchange, in one snapshot of PET-MAD's zero-point and 300 K vibrations. The channel's edges are HSE06's at r²SCAN's lattice, with the valence edge raised as spin–orbit coupling raises r²SCAN's. The code is our DFT code, but for the channel's lattice and spin–orbit shift and the glass's ε∞, which are VASP's. The optical permittivity is from r²SCAN in VASP.", "check_against_measurements": {"summary": "This method failed its check, against internal photoemission from one group on 12 channels and photoemission from seven groups on silicon. Between channels, a change in the insulator's conduction edge over the channel's valence edge was 0.68 eV off (root mean square), where 0.5 was allowed and predicting no change gives 0.70. A change of insulator was 0.69 eV off for electrons, against 0.64, and 0.87 for holes, against 0.92. Without silica, both were about twice as far off as predicting no change. Against internal photoemission, the conduction edges of insulators other than silica lay 0.5 eV too low on silicon, on average, and 0.5 eV too high on germanium. Barriers for holes were 0.7 eV too high on average, and Al₂O₃'s and HfO₂'s on silicon 0.9 to 2.3 eV too high. Nine of the alloy channels weren't compared, SiGe among them. The channel's gap, which the barrier for electrons subtracts, is unchecked, as are the density, the permittivity and the bonds.", "properties": {}}, "caveats": ["The potential feels no long-range field, and it sets where the ions near the interface end up, and so the interface's dipole. Melting eight pairs again in r²SCAN moved their mean barriers by up to 0.7 eV, and the standard errors leave that out.", "A stack has a gap if r²SCAN gives it over 0.3 eV at its one k-point. The others are averaged in, and the mean is unsound if they are the majority.", "By our own rule, a cell is partly crystallised if its cations' strongest Bragg peak is over half a perfect crystal's. Glassy ones have 0.15 to 0.4 of it, and some lie between.", "The hybrid's gaps of these glasses can miss those of real films by about 2 eV either way. Silica's is 9.9 eV against a measured 8.9 (Afanas'ev and Stesmans, 2000)."], "percent_of_stacks_with_a_gap": 70.0, "channel_gap_ev": 0.881, "values": {"electron_barrier_ev": 3.314, "hole_barrier_ev": 5.525, "insulator_gap_ev": 9.719, "density_g_cm3": 2.261, "optical_permittivity": 2.149}, "standard_errors_of_sampling": {"electron_barrier_ev": 0.234, "hole_barrier_ev": 0.258, "insulator_gap_ev": 0.212, "density_g_cm3": 0.021, "optical_permittivity": 0.017}, "standard_deviation_between_stacks_ev": 0.669, "with_the_glass_edges_from": {"r2scan": {"electron_barrier_ev": 2.149, "hole_barrier_ev": 2.727}, "hse06": {"electron_barrier_ev": 2.392, "hole_barrier_ev": 3.611}, "dielectric_dependent_pbe0_at_rest": {"electron_barrier_ev": 3.474, "hole_barrier_ev": 5.537}}, "partly_crystallised_but_counted_with_the_rest": {"stacks": "0 of 10", "cells_of_the_glass": "0 of 6"}, "definitions": "The barrier for holes is the channel's valence edge less the insulator's, and that for electrons is the insulator's conduction edge less the channel's. By our own rule, the glass's valence edge passes over one filled level for every 20 anions, which in oxides usually puts it 0.2 to 0.7 eV under the highest, and with nitrogen can put it further. Its conduction edge passes over up to as many empty levels that are spread over fewer than ten atoms.", "run_times": ["r²SCAN and HSE06 on the channel's crystal in our DFT code (8 atoms): 40 s on 16 vCPUs (AMD EPYC).", "melt, quench and vibrations of the glass with PET-MAD, 6 runs (116 atoms): 1,612 to 3,331 s each on 4 vCPUs (AMD EPYC, Intel Xeon).", "r²SCAN relaxation of the glass in our DFT code, 6 runs (116 atoms): 200 to 483 s each on 16 vCPUs (AMD EPYC).", "levels of the glass in our DFT code, once with HSE06 and twice with dielectric-dependent PBE0, 6 runs (116 atoms): 255 to 432 s each on 16 vCPUs (AMD EPYC, Intel Xeon).", "melt and quench of the insulator on the channel with PET-MAD, 10 runs (235 atoms): 548 to 1,194 s each on 16 vCPUs (AMD EPYC, Intel Xeon).", "r²SCAN relaxation of the stack in our DFT code, 10 runs (235 atoms): 159 to 817 s each on 16 vCPUs (AMD EPYC, Intel Xeon)."]}